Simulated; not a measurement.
{"formula": "ZnBeSe2", "space_group": "Pmc2_1", "property": "elastic stiffness", "method": {"name": "r²SCAN, from the stresses under strains of about 1% with the atoms relaxed, at 0 K", "program": "dft", "known_error": "In our tests of r²SCAN on semiconductors and insulators without moments, the bulk modulus was typically 6% from the measured one (167 crystals), and the shear modulus 4%, mostly too high (57)."}, "notes": ["The constants are the independent ones, in Voigt's notation, with x along a and y in the plane of a and b.", "The first three moduli are a polycrystal's, as Hill's means of Reuss's and Voigt's bounds, and they give the sound speeds and the Debye temperature. The hydrostatic bulk modulus is a single crystal's, in the limit of zero pressure. The minimum conductivity is Cahill's estimate of what vibrations alone would carry in the same solid fully disordered, at high temperature, and isn't the crystal's.", "An elastically stable crystal can still have unstable vibrations.", "The remaining notes are on the crystal's structure and ground state.", "The gap in r²SCAN is typically 20 to 30% too narrow, by our tests."], "values": {"bulk_modulus_GPa": 71.6, "shear_modulus_GPa": 40.0, "young_modulus_GPa": 101, "poisson_ratio": 0.26, "elastically_stable": true, "elastic_constants_GPa": {"C11": 125, "C12": 47.9, "C13": 33.4, "C22": 131, "C23": 36.2, "C33": 154, "C44": 34.4, "C55": 33.5, "C66": 38.3}, "density_g_per_cm3": 4.86, "hydrostatic_bulk_modulus_GPa": 71.5, "bulk_modulus_bounds_GPa": [71.5, 71.7], "shear_modulus_bounds_GPa": [39.2, 40.7], "universal_anisotropy_index": 0.2, "bulk_over_shear_modulus": 1.79, "young_moduli_along_x_y_z_GPa": [104, 109, 140], "linear_compressibilities_along_x_y_z_per_TPa": [5.1, 4.57, 4.32], "longitudinal_sound_speed_km_per_s": 5.07, "transverse_sound_speed_km_per_s": 2.87, "mean_sound_speed_km_per_s": 3.19, "debye_temperature_K": 351, "minimum_lattice_thermal_conductivity_W_per_m_K": 0.82}, "structure": {"cell": {"a": 3.802, "b": 6.64, "c": 6.288}, "sites": [["Zn", "2a", 0, 0.171, 0], ["Be", "2b", 0.5, 0.3395, 0.4964], ["Se", "2a", 0, 0.1822, 0.3883], ["Se", "2b", 0.5, 0.3525, 0.8543]], "relaxed_in": "r²SCAN", "starting_structure": "a calculated one from the Alexandria database"}, "ground_state": {"method": "r²SCAN", "program": "dft", "energy_above_hull_meV_per_atom": 23, "magnetic_order": "none"}, "run_times": {"this_property": ["r²SCAN relaxation in a fixed cell for the elastic constants, 6 runs (8 atoms, 128 k-points, 4 steps): 8 to 15 s each on 16 vCPUs (AMD EPYC), summing to 66 s.", "r²SCAN relaxation in a fixed cell for the elastic constants (8 atoms, 128 k-points, 2 steps): 15 s on 4 vCPUs (AMD EPYC).", "Together these used 19 vCPU-minutes."]}}